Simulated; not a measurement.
{"formula": "La2Au6Sn", "space_group": "P-3m1", "property": "Mössbauer parameters", "of": {"nucleus": "119Sn"}, "method": {"name": "r²SCAN", "program": "dft", "known_error": "In our tests its isomer shifts missed 27 measured ones by 0.12 mm/s on average, and its splittings were typically a quarter off, and too large for tin(II)."}, "notes": ["The parameters are for atoms at rest. Velocities are for the γ ray of 23.87 keV. The splitting has the sign of eQVzz, for the excited level's tabulated quadrupole moment Q of −132 mb (Stone, IAEA, INDC(NDS)-0833, 2021).", "The isomer shift is against CaSnO₃ or SnO₂, from the density at the nucleus by a straight line that is fitted to the measured shifts of 27 sites. How well it ranks similar crystals hasn't been tested.", "Spin–orbit coupling is left out, which can move the gradients at and beside Au and Sn. In our tests it moved some heavy elements' by next to nothing, and Bi's in Bi₂Se₃ by over half."], "structure": {"cell": {"a": 6.473, "c": 5.62}, "sites": [["La", "2d", "1/3", "2/3", 0.1686], ["Au", "6i", 0.187, 0.813, 0.6737], ["Sn", "1a", 0, 0, 0]], "relaxed_in": "r²SCAN", "starting_structure": "a calculated one from the Alexandria database"}, "values": {"sites": {"Sn": {"isomer_shift_mm_per_s": 1.81, "quadrupole_splitting_mm_per_s": -0.71, "Vzz_1e21_V_per_m2": 8.51, "asymmetry": 0, "Vzz_axis": "along c"}}}, "ground_state": {"method": "r²SCAN", "program": "dft", "energy_above_hull_meV_per_atom": 33, "magnetic_order": "none"}, "notes_on_the_results": {"notes": ["By Löwdin's projections, Sn's valence shell holds 1.55 s and 3.08 p electrons, of which the p orbital along the axis of Vzz holds 0.95 electrons, and the two across it 1.06 each on average. These counts move charge from anions to cations, so they compare only between sites with like neighbours, and to about 0.03 electron. In our tests an imbalance of under 0.2 electron followed the gradient poorly. In a few test crystals an s electron was worth about +3.6 mm/s of shift, and a p electron −0.4."]}, "run_times": {"this_property": ["r²SCAN single point with electric field gradients, 2 runs (9 atoms): 13 s (1,125 k-points) and 21 s (2,535 k-points) on 16 vCPUs (AMD EPYC).", "r²SCAN single point (9 atoms, 576 k-points): 35 s on 4 vCPUs (AMD EPYC).", "Together these used 11 vCPU-minutes."]}}